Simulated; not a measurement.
{"formula": "ZrV2Ga4", "space_group": "I4/mmm", "property": "vacancy", "of": {"defect": "V vacancy", "charge": 0}, "method": {"name": "r²SCAN supercell, relaxed in a fixed cell", "program": "dft", "known_error": "In 25 pure metals the vacancy's energy was 0.3 eV from the measured one on average and up to 1.1 eV off; no alloy or metallic compound was checked, and of magnetic compounds only two oxides, whose O vacancies were 0.3 and 0.9 eV too high."}, "notes": ["It is in an antiferromagnetic supercell of 56 atoms that repeats every 10.4 Å.", "In the compound the chemical potential of V is at most its element's, and wherever it is lower, the vacancy costs less by as much."], "caution": "The crystal's structure or ground state is in some doubt; see the notes after the results.", "values": {"formation_energy_with_its_atom_put_in_its_element_eV": 2.17, "the_same_with_no_atom_moved_eV": 2.28, "element_as": "bcc V (space group Im-3m)", "change_of_net_moment_muB": 2.2}, "structure": {"cell": {"a": 6.453, "c": 5.219}, "sites": [["Zr", "2a", 0, 0, 0], ["V", "4d", 0, 0.5, 0.25], ["Ga", "8h", 0.3032, 0.3032, 0]], "relaxed_in": "r²SCAN", "starting_structure": "a calculated one from the Materials Project"}, "ground_state": {"method": "r²SCAN", "program": "dft", "energy_above_hull_meV_per_atom": 0, "magnetic_order": "antiferromagnetic"}, "notes_on_the_results": {"notes": ["Relaxing moves the nearest atoms: 2 V by 0.02 Å outwards; 8 Ga by 0.06 Å inwards.", "A learned potential (PET-OMat) gave DFT its first guess, and found no other low minimum by pushing the atoms around this vacancy.", "The remaining notes are on the crystal's structure and ground state.", "Only some starts reach its moments, and DFT often gives such a metal moments that the real one lacks, so this one's may not be real."]}, "run_times": {"this_property": ["The learned potential PET-OMat, relaxations of a supercell with a vacancy (55 atoms, 1 defect position): 24 s on 16 vCPUs (AMD EPYC).", "r²SCAN relaxation in a fixed cell, 2 runs (3×3×3 k-mesh, spin-polarised, 4 steps): 57 s (55 atoms) and 66 s (56 atoms) on 16 vCPUs (AMD EPYC).", "r²SCAN single point, 3 runs (spin-polarised): from 28 s (14 atoms, 768 k-points) to 3.0 min (55 atoms, 192 k-points) on 16 vCPUs (AMD EPYC), summing to 4.2 min.", "r²SCAN single point (14 atoms, 108 k-points, spin-polarised): 26 s on 4 vCPUs (AMD EPYC).", "Together these used 1.8 vCPU-hours.", "Its runs, timed or not, include those on the perfect crystal, but not any shared ones behind its element's energy."]}}